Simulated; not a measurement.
{"formula": "Y8CAs3S3", "space_group": "R-3m", "property": "relaxed structure and formation energy", "method": {"name": "r²SCAN", "program": "dft", "known_error": "On compounds other than oxides and halides in our tests, it missed measured formation enthalpies by 0.06 eV per atom and volumes by 1.6% on average. Its competing phases and elements may have used any of our builds. Put on one zero, their energies agreed within 0.13 meV per atom in nine of ten, but about one magnetic run in fifty ended in another state."}, "notes": ["A learned potential took the relaxation's first steps, and DFT finished it. No distortion of lower symmetry was looked for, except any that an order of spins or orbitals brings, so the crystal may be unstable against one.", "The hull is built from a list of measured and predicted phases of these elements, in the same method. Most of those were relaxed by a learned potential and then loosely by DFT, which in a few left the potential's cell as it was.", "In our tests the cohesive energies of 22 transition metals missed by 0.4 eV per atom on average, and a compound carries its elements' errors in proportion.", "The states at the Fermi level are averaged over about 0.1 eV.", "A label such as Y1 counts that element's sites, in the structure's order.", "Our list of phases has no other structure of this formula, so none was compared."], "structure": {"cell": {"a": 7.921, "c": 19.541}, "sites": [["Y", "6c", 0, 0, 0.2504], ["Y", "18h", 0.153, 0.847, 0.0756], ["C", "3a", 0, 0, 0], ["As", "9d", 0.5, 0, 0.5], ["S", "9e", 0.5, 0, 0]], "relaxed_in": "r²SCAN", "before_relaxation": {"source": "a calculated one from the Alexandria database", "space_group": "R-3m", "cell": {"a": 7.939, "c": 19.632}, "sites": [["Y", "6c", 0, 0, 0.2506], ["Y", "18h", 0.1524, 0.8476, 0.0749], ["C", "3a", 0, 0, 0], ["As", "9d", 0.5, 0, 0.5], ["S", "9e", 0.5, 0, 0]]}}, "values": {"formation_energy_eV_per_atom": -1.718, "energy_above_hull_meV_per_atom": 64, "cohesive_energy_eV_per_atom": 5.59, "band_gap_eV": 0.0, "states_at_fermi_level_per_eV_per_atom": 0.39, "unenhanced_sommerfeld_coefficient_mJ_per_K2_per_mol_of_atoms": 0.93, "density_g_per_cm3": 4.9, "volume_Å3_per_atom": 23.6, "magnetic_order": "none", "dimensions_of_bonding": 3, "is_polar": false, "nearest_neighbours_Å": {"Y–C": 2.57, "Y–S": 2.8, "Y–As": 2.81}, "neighbours": {"Y1": "3 S at 2.80 Å and 3 As at 2.81 Å [YS₃As₃ octahedron]", "Y2": "1 C at 2.57 Å, 2 S at 2.81 Å, 2 As at 2.83 Å and 4 Y (2 at 3.62 and 2 at 3.64 Å) [YCS₂As₂ square pyramid]", "C": "6 Y at 2.57 Å", "As": "6 Y (2 at 2.81 and 4 at 2.83 Å)", "S": "6 Y (2 at 2.80 and 4 at 2.81 Å)"}, "lowest_mixture_of_other_formulas": [{"formula": "Y4As3S", "space_group": "I4/mmm", "share_of_atoms": 0.533, "formation_energy_eV_per_atom": -1.969, "structure_is_from": "Alexandria"}, {"formula": "Y3CS2", "space_group": "C2/m", "share_of_atoms": 0.4, "formation_energy_eV_per_atom": -1.829, "structure_is_by_analogy": true}, {"formula": "Y", "share_of_atoms": 0.067}], "energy_above_that_mixture_meV_per_atom": 64}, "notes_on_the_results": {"notes": ["Through its 3 As and 3 S, Y1 shares edges with 12 Y, and corners with 6 Y (Y–S/As–Y 180°). Through its 1 C, 2 As and 2 S, Y2 shares edges with 8 Y, and corners with 9 Y (Y–S/As/C–Y 100 to 180°).", "The formation energy is relative to hcp Y (ferromagnetic in r²SCAN, unlike the real metal; the moments lower that metal by about 40 meV per Y atom), graphite, black As (not its usual form) and orthorhombic S₈.", "No lower state came from starting with parallel or opposed spins."]}, "run_times": {"relaxation_and_ground_state": ["The learned potential PET-MAD, first guess at the structure, which DFT may not use (15 atoms): 11 s on 4 vCPUs (AMD EPYC).", "r²SCAN single point, 6 runs (15 atoms): from 10 s (98 k-points, light settings) to 40 s (98 k-points, spin-polarised, light settings) on 4 vCPUs, summing to 2.0 min.", "r²SCAN single point, 5 runs: from 11 s (15 atoms, 320 k-points) to 34 s (30 atoms, 49 k-points, spin-polarised, light settings) on 16 vCPUs, summing to 1.8 min.", "r²SCAN relaxation (15 atoms, 5×5×5 k-mesh, 4 steps): 10 s on 16 vCPUs (AMD EPYC).", "r²SCAN single point with band energies (15 atoms, 5×5×5 k-mesh, bands at 90 k-points): 13 s on 16 vCPUs (AMD EPYC).", "Together these used 44 vCPU-minutes."]}}